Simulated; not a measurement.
{"formula": "MgZnTeSe", "space_group": "R3m", "property": "point defect", "of": {"defect": "N on Se's site"}, "method": {"name": "HSE06 supercell at one k-point, with the atoms held where r²SCAN+rVV10 left them after a search in PBEsol, and corrected for its size", "program": "VASP 6.6.1, with our DFT code for the band gap and the permittivities, and pydefect 0.10.1 for the correction"}, "notes": ["Charges from +1 to −1 were calculated, in a supercell of 48 atoms whose images lie 11.3 Å apart. There, at one mean-value k-point, away from Γ, VASP relaxed ten defect structures with PBEsol, and then, with r²SCAN+rVV10, the best at each charge that the defect held. A relaxation stops, often at its first step in the second functional, once it is predicted to gain under 4 meV more in the first or 8 meV in the second, and that gain is counted. One that runs out of steps may have up to 50 meV left. The size correction (after Kumagai and Oba) uses a static permittivity of 8.4.", "Only the nearest neighbours are listed, so longer bonds may be left out.", "The remaining notes are on the crystal's structure and ground state.", "The gap in r²SCAN+rVV10 is typically 20 to 30% too narrow, by our tests.", "With spin–orbit coupling a gap in r²SCAN+rVV10 is usually too narrow, so it needn't be nearer the real one than the gap without."], "caution": "Some of these results are doubtful; see the notes after them.", "structure": {"cell": {"a": 4.263, "c": 20.817}, "sites": [["Mg", "3a", 0, 0, 0], ["Zn", "3a", 0, 0, 0.4881], ["Te", "3a", 0, 0, 0.8654], ["Se", "3a", 0, 0, 0.37]], "relaxed_in": "r²SCAN+rVV10", "starting_structure": "a calculated one, made by putting other elements into a structure from the Materials Project or the Crystallography Open Database and relaxing it with the learned potential PET-OMat"}, "values": {"host_band_gap_eV": 2.54, "stable_charges": [0, -1], "transition_levels": [{"charges": "0/-1", "above_valence_band_eV": 0.11, "below_conduction_band_eV": 2.43, "kind": "shallow acceptor"}]}, "ground_state": {"method": "r²SCAN+rVV10", "program": "our DFT code", "energy_above_hull_meV_per_atom": 38, "magnetic_order": "none"}, "notes_on_the_results": {"notes": ["VASP then ran HSE06 on two of the defect's structures and on the perfect cell, with the atoms held. Those are the states that were stable in r²SCAN or might become so, and the hybrid hasn't tested any other charge. The valence-band top is the perfect cell's highest level, moved by r²SCAN's step from its k-point to the true top, and the gap of 2.5 eV is HSE06's by our DFT code. These values leave out spin–orbit coupling, which narrows the ground state's gap by 0.25 eV.", "As the Fermi level rises through the gap, the defect's charge goes from 0 to −1. (0/−1) is shallow: no deeper state of its hole was found, and a hydrogen-like model with a calculated band mass of 0.55 free-electron masses binds it by roughly 0.11 eV. No positive state was found to be stable in the gap.", "Counting from the valence-band top, the study from r²SCAN+rVV10's energies, in the same gap, has (0/−1) shallow, about 0.11 eV from the valence-band top by a hydrogen-like model.", "At a charge of −1, it has 1 Zn at 1.94 Å and 3 Mg at 2.04 Å, where Se had 1 Zn at 2.46 Å and 3 Mg at 2.58 Å.", "In HSE06 some of the charge is in a band at a charge of 0, so that state is left out.", "These further numbers aren't settled. A state at a charge of 0 isn't counted, since some of the charge is in a band. If it is counted, then by HSE06's own states, at 0 and −1, (0/−1) lies 0.17 eV above the valence-band top. The energy of so spread a hole depends on the cell. At its one k-point, the perfect crystal's highest filled level lies 0.24 eV below the valence-band top, and the hole gains up to 0.10 eV by exchange with itself.", "A shallow level's depth isn't the hybrid's own, since the model takes its mass and permittivity from the study in r²SCAN. HSE06 often makes so wide a gap too narrow, by a few tenths of an eV or, in the widest, by over 2 eV, so levels may lie further from one edge or both than is given, and one just inside the true gap may be missed."], "on_the_method": {"known_error": "Only two deep acceptors' levels were checked, which were 0.06 and 0.13 eV deeper than measured."}}, "run_times": {"this_property": ["Our DFT code, r²SCAN single point, 2 runs (4 atoms): 8 s (108 k-points) and 24 s (392 k-points) on 4 vCPUs.", "Our DFT code, r²SCAN single point with band energies, 2 runs (4 atoms, 108 k-points): 4 s (bands at 3 k-points) and 12 s (bands at 68 k-points) on 4 vCPUs (Intel Xeon).", "Our DFT code, HSE06 single point (4 atoms, 108 k-points): 14 s on 16 vCPUs (AMD EPYC).", "Our DFT code, r²SCAN single point with band energies (4 atoms, 196 k-points, bands at 4 k-points): 7 s on 4 vCPUs (AMD EPYC).", "Our DFT code, r²SCAN DFPT Γ-point phonons, permittivity and Born charges with their ground state (4 atoms, 196 k-points, further k-points of its own for the field's response): 57 s on 4 vCPUs (AMD EPYC).", "pydefect, finite-size charge corrections, 10 runs: 2 to 3 s each on 4 vCPUs, summing to 23 s.", "Its runs, timed or not, include those on the perfect crystal, and the semilocal search for the defect's structures."]}}